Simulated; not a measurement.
{"formula": "CsCuMn2Cl8", "space_group": "P-3", "property": "relaxed structure and formation energy", "method": {"name": "r²SCAN+U+rVV10 (U = 1.7 eV on Mn)", "program": "dft", "known_error": "On oxides and halides with a U in our tests, it missed measured formation enthalpies by 0.03 eV per atom and volumes by 2% on average. Its competing phases and elements may have used any of our builds. Put on one zero, their energies agreed within 0.13 meV per atom in nine of ten, but about one magnetic run in fifty ended in another state."}, "notes": ["A learned potential took the relaxation's first steps, and DFT finished it. No distortion of lower symmetry was looked for, except any that an order of spins or orbitals brings, so the crystal may be unstable against one.", "The hull is built from a list of measured and predicted phases of these elements, in the same method. Most of those were relaxed by a learned potential and then loosely by DFT, which in a few left the potential's cell as it was.", "The energies of the metals with a U, and of O₂, F₂ and Cl₂, each have a shift that is fitted to measured formation enthalpies.", "A label such as Cl1 counts that element's sites, in the structure's order.", "The formation energy is relative to bcc Cs, fcc Cu, Mn's fitted energy and Cl₂'s fitted energy.", "Our list of phases has no other structure of this formula, so none was compared.", "r²SCAN binds monovalent Cu in halides too weakly against divalent Cu and the metal, by 0.3 to 0.5 eV for each Cu atom in our tests against measurement. So it makes the real CuCl, CuBr and CuI unstable, and halides with less Cu too stable.", "r²SCAN+U+rVV10 can choose the wrong magnetic order, or give one to a crystal that really has none."], "caution": "Some of these results are doubtful; see the notes after them.", "values": {"formation_energy_eV_per_atom": -1.352, "energy_above_hull_meV_per_atom": 83, "band_gap_eV": 0.29, "gap_is_direct": false, "least_direct_gap_eV": 0.4, "density_g_per_cm3": 3.23, "volume_Å3_per_atom": 25.29, "magnetic_order": "ferrimagnetic", "kind_of_order_is_decided_in_this_method": true, "net_moment_μB_per_formula_unit": 8.0, "dimensions_of_bonding": 3, "is_polar": false, "nearest_neighbours_Å": {"Mn–Cl": 2.29, "Cu–Cl": 2.37, "Cs–Cl": 3.63}, "neighbours": {"Cs": "12 Cl at 3.63 Å [CsCl₁₂ cuboctahedron]", "Cu": "6 Cl at 2.37 Å [CuCl₆ octahedron]", "Mn": "4 Cl (1 at 2.29 and 3 at 2.36 Å) [MnCl₄ tetrahedron, angles 104 to 114°]", "Cl1": "1 Mn at 2.29 Å and 3 Cs at 3.63 Å", "Cl2": "1 Mn at 2.36 Å, 1 Cu at 2.37 Å (Mn–Cl–Cu 122°) and 1 Cs at 3.63 Å"}, "lowest_mixture_of_other_formulas": [{"formula": "MnCl2", "space_group": "R-3m", "share_of_atoms": 0.375, "formation_energy_eV_per_atom": -1.635, "structure_is_from": "the Materials Project"}, {"formula": "Cs2MnCl6", "space_group": "Fm-3m", "share_of_atoms": 0.375, "formation_energy_eV_per_atom": -1.705, "structure_is_from": "the Materials Project"}, {"formula": "CuCl2", "space_group": "C2/m", "share_of_atoms": 0.25, "formation_energy_eV_per_atom": -0.73, "structure_is_from": "the Materials Project"}], "energy_above_that_mixture_meV_per_atom": 83}, "structure": {"cell": {"a": 6.274, "c": 8.903}, "sites": [["Cs", "1a", 0, 0, 0], ["Cu", "1b", 0, 0, 0.5], ["Mn", "2d", "1/3", "2/3", 0.279], ["Cl", "2d", "1/3", "2/3", 0.0223], ["Cl", "6g", -0.022, 0.2951, 0.3453]], "relaxed_in": "r²SCAN+U+rVV10 (U = 1.7 eV on Mn)", "before_relaxation": {"source": "a calculated one from the Alexandria database", "space_group": "P-3", "cell": {"a": 6.563, "c": 9.457}, "sites": [["Cs", "1a", 0, 0, 0], ["Cu", "1b", 0, 0, 0.5], ["Mn", "2d", "1/3", "2/3", 0.283], ["Cl", "2d", "1/3", "2/3", 0.0467], ["Cl", "6g", 0.0252, 0.3113, 0.3474]]}}, "notes_on_the_results": {"notes": ["Through its 6 Cl, Cu shares corners with 6 Mn. Through its 4 Cl, Mn shares corners with 3 Cu. That count leaves out Cs.", "Occupations of the d shells' natural orbitals, out of 1 for each spin, with U = 1.7 eV on Mn: Mn, majority 1.00 × 2, 0.97 × 2, 0.95 and minority 0.10, 0.08 × 2, 0.04 × 2.", "The electrons with a U may settle in several states, and this is the lowest that a search found in this cell.", "The band gap is indirect, from a point near k = (0.67, −0.33, 0.4) to a point near k = (0.11, 0.31, 0.38). Both edges of the gap belong to the majority spin. The least direct gap within one spin lies at a point near k = (0.18, 0.32, 0.39). Here k is in the reciprocal axes of the conventional cell.", "The crystal has moments on Cu, which has no U, and in our tests on such compounds so narrow a gap in r²SCAN+U+rVV10 was typically a seventh of HSE06's."]}, "run_times": {"relaxation_and_ground_state": ["The learned potential PET-OMat, first guess at the structure, which DFT may not use (12 atoms): 11 s on 4 vCPUs (AMD EPYC).", "r²SCAN+U+rVV10 single point (12 atoms, 24 k-points, spin-polarised): 91 s on 4 vCPUs (Intel Xeon).", "r²SCAN+U+rVV10 single point (12 atoms, 72 k-points, spin-polarised, light settings): 13 s on 16 vCPUs (Intel Xeon).", "r²SCAN+U+rVV10 search for the lowest filling of the orbitals, 2 runs (12 atoms, 9 k-points, spin-polarised, light settings): 32 to 47 s each on 4 vCPUs (Intel Xeon).", "r²SCAN+U+rVV10 single point, 3 runs (12 atoms, spin-polarised): from 13 s (18 k-points, light settings) to 20 s (24 k-points) on 4 vCPUs (Intel Xeon), summing to 51 s.", "r²SCAN+U+rVV10 single point, 18 runs (spin-polarised): from 8 s to 50 s (both of those: 24 atoms, 36 k-points, light settings) on 16 vCPUs, summing to 6.5 min.", "r²SCAN+U+rVV10 relaxation (12 atoms, 75 k-points, spin-polarised, 7 steps): 17 s on 16 vCPUs (Intel Xeon).", "r²SCAN+U+rVV10 single point with band energies, 3 runs (12 atoms, 150 k-points, spin-polarised): from 9 s (bands at 23 k-points) to 30 s (bands at 90 k-points) on 16 vCPUs, summing to 57 s.", "Together these used 2.4 vCPU-hours."]}}